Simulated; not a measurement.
{"reaction": "AlMe2(hfac) → AlMe2 + hfac", "what": "Loss of hfac from (hexafluoroacetylacetonato)dimethylaluminium as a radical, in the gas", "ligands": {"Me": "methyl", "hfac": "hexafluoroacetylacetonato"}, "about": "Each species is calculated as one uncharged molecule in vacuum, in its lowest form found, whatever its form in a real solid, liquid or vapour. Molecules are chosen to fill series, and some have never been made.", "series": ["Loss of hfac from MMe2(hfac) as a radical, in the gas", "Loss of X from AlMe2X as a radical, in the gas", "Loss of hfac from Al(hfac)Z2 as a radical, in the gas"], "method": {"program": "The DFT code, in Gaussian basis sets, with all electrons and scalar relativity (X2C).", "structures": "Shapes, conformers and spins were searched with the learned potential OrbMol-v2. The lowest few of each spin were then relaxed in PBE0-D3(BJ), which also gave the harmonic vibrations. That used x2c-TZVPPall on C and H, and the energies' basis on other atoms.", "energies": "Single points on those structures, each with a search for lower electronic states, in x2c-TZVPPall (quadruple zeta from K on) with added diffuse functions, and with no counterpoise correction. Open shells are unrestricted, and so is a singlet where that lowers it. Each species has the spin that is lowest in ωB97M-V, which is the main method. ωB97M(2) is a double hybrid.", "CCSD(T)": "On restricted Hartree–Fock orbitals, in x2c-TZVPPall, plus MP2's change on going to x2c-QZVPPall with added diffuse functions. Hf to Hg instead have cc-pwCVTZ-PP and cc-pwCVQZ-PP, with core potentials. The valence is correlated, with any shells just under it, and the rest is frozen. It isn't extrapolated to a complete basis.", "thermal_terms": "An ideal gas at 1 bar, of rigid rotors with PBE0-D3(BJ)'s unscaled harmonic vibrations. The entropy of modes under about 100 cm⁻¹ is damped by Grimme's formula. Only one conformer counts, so entropies and free energies of floppy molecules are rough. All the methods share these terms, and the spin–orbit shift.", "charges_and_bond_orders": "Intrinsic charges and spin populations come from the DFT code's own form of intrinsic atomic orbitals, and bond orders are Wiberg–Mayer indices in similar orbitals.", "spin_orbit_coupling": "Only degenerate radicals' first-order lowering is counted, from their PBE0 orbitals, or for a free atom from the DFT code's built-in PBE atom."}, "check_against_measurements": "This reaction counts as unchecked, as the check had too few cases like it. On 36 measured main-group bond enthalpies (nearly all to H, halogens or alkyls, and none of them to Ga or In), ωB97M-V is off by a mean of 10 kJ/mol (3.1%), and passes the marks that were set beforehand.", "check_of_the_search": "Of 139 random reactions that were searched again, with 2.5 times the effort and other random starts, 0 of 263 species and 2 of 32 saddles came out over 4 kJ/mol lower. The largest fall in a barrier was 41 kJ/mol (13%). The reaction enthalpies moved by a mean of 0.1 kJ/mol (0.04%). That leaves out 1 whose repeat hadn't ended.", "products_less_reactants": {"enthalpy_at_298_K_kJ_per_mol": {"ωB97M-V": 589.5, "PBE0-D3(BJ)": 567.1, "r²SCAN-D4": 571.6, "ωB97M(2)": 585.0, "CCSD(T)": 582.1}, "agreement": "The 5 values agree on its sign. They span 22 kJ/mol, or 4% of ωB97M-V's.", "its_parts_kJ_per_mol": {"ωB97M-V electronic energy": 603.5, "spin–orbit shift": 0.0, "PBE0-D3(BJ) zero-point energy": -16.9, "heating to 298 K": 2.9}, "PBE0-D3(BJ)_entropy_at_298_K_J_per_mol_K": 216, "ωB97M-V_Gibbs_energy_at_1_bar_kJ_per_mol": {"298 K": 525, "500 K": 480, "700 K": 436}, "D3(BJ)_dispersion's_part_of_PBE0's_value_kJ_per_mol": 11.3}, "the_broken_bond_in_PBE0-D3(BJ)": {"ligand": "hfac", "binds": "by 2 of its 2 possible donor atoms", "distances_Å": {"Al–O": [1.876, 1.877]}, "sum_of_those_bonds'_orders": 0.9, "ligand's_intrinsic_charge_e": -0.43, "ligand's_Bader_charge_e": -0.9, "electronic_energy_to_part_the_unrelaxed_fragments_kJ_per_mol": 618, "their_relaxation_afterwards_kJ_per_mol": {"the rest": -3, "the ligand": -35}}, "ceilings_on_the_rate": {"method": "A rough ceiling, as no path was searched: the equilibrium constant, times the rate at which the two products would rejoin if every collision of hard spheres 5 Å across did so, and at most kT/h. A barrier to rejoining, a change of spin or the need to line up makes the real rate lower, perhaps by powers of ten. It's the forward rate alone, in the high-pressure limit, so a small molecule at a reactor's pressure can be far slower, and a surface far faster. The rates aren't checked against measurements, and an error of 10 kJ/mol changes one 8-fold at 300 °C. The methods share their entropies, whose error can be tenfold too, and isn't in the spread.", "200 °C": {"log10_of_the_rate_per_s": {"ωB97M-V": -43.9, "PBE0-D3(BJ)": -41.5, "r²SCAN-D4": -42.0, "ωB97M(2)": -43.5, "CCSD(T)": -43.1}, "spread_across_methods_in_powers_of_ten": 2.5, "in_ωB97M-V": {"set_by": "the products' parting", "ΔH_kJ_per_mol": 589, "log10_of_the_prefactor_of_exp(−ΔH/RT)_per_s": 21.0}}, "300 °C": {"log10_of_the_rate_per_s": {"ωB97M-V": -32.6, "PBE0-D3(BJ)": -30.6, "r²SCAN-D4": -31.0, "ωB97M(2)": -32.2, "CCSD(T)": -31.9}, "spread_across_methods_in_powers_of_ten": 2.0, "in_ωB97M-V": {"set_by": "the products' parting", "ΔH_kJ_per_mol": 588, "log10_of_the_prefactor_of_exp(−ΔH/RT)_per_s": 21.0}}, "400 °C": {"log10_of_the_rate_per_s": {"ωB97M-V": -24.6, "PBE0-D3(BJ)": -22.9, "r²SCAN-D4": -23.2, "ωB97M(2)": -24.3, "CCSD(T)": -24.1}, "spread_across_methods_in_powers_of_ten": 1.7, "in_ωB97M-V": {"set_by": "the products' parting", "ΔH_kJ_per_mol": 587, "log10_of_the_prefactor_of_exp(−ΔH/RT)_per_s": 20.9}}}, "species": [{"species": "AlMe2(hfac)", "name": "(hexafluoroacetylacetonato)dimethylaluminium", "formula": "C7H7AlF6O2", "spin": "singlet", "starts_relaxed": {"by the learned potential": 24, "by DFT, until clearly higher": 2}, "in_PBE0-D3(BJ)": {"bonds_to_the_centre": [{"ligand": "Me", "count": 2, "distances_Å": {"Al–C": 1.945}, "bond_order": 0.8, "relaxed_force_constant_N_per_m": 238, "ligand's_intrinsic_charge_e": -0.41}, {"ligand": "hfac", "count": 1, "binds": "by 2 of its 2 possible donor atoms", "distances_Å": {"Al–O": [1.876, 1.877]}, "sum_of_those_bonds'_orders": 0.9, "ligand's_intrinsic_charge_e": -0.43}], "angles_degrees": {"C–Al–C": [126], "C–Al–O": [108, 109], "O–Al–O": [92]}, "centre's_charge_e": {"intrinsic": 1.24, "Bader": 2.41}, "dipole_moment_D": 1.2, "highest_filled_level_eV": -7.49, "orbital_gap_eV": 4.07, "zero_point_energy_kJ_per_mol": 366.5, "entropy_at_298_K_J_per_mol_K": 557, "strongest_harmonic_infrared_bands_[cm⁻¹,km/mol]": [[1209, 499], [1247, 533], [1280, 501], [1533, 316], [1712, 468]], "atoms_Å": "Al 0.000 0.000 0.000; C -1.336 -1.014 0.984; H -2.352 -0.738 0.685; H -1.264 -0.831 2.060; H -1.237 -2.092 0.833; C 0.179 1.937 -0.016; H -0.725 2.421 -0.395; H 0.352 2.332 0.989; H 1.011 2.272 -0.642; F 1.590 -2.314 -4.378; C 0.615 -1.609 -3.807; F 0.451 -0.487 -4.503; F -0.508 -2.318 -3.880; C 0.926 -1.273 -2.341; O 0.022 -0.613 -1.773; C 2.123 -1.701 -1.779; C 2.410 -1.397 -0.453; C 3.734 -1.873 0.162; F 4.478 -2.549 -0.712; F 3.490 -2.666 1.202; F 4.438 -0.826 0.585; O 1.685 -0.752 0.344; H 2.825 -2.264 -2.368"}}, {"species": "AlMe2", "name": "dimethylaluminium", "formula": "C2H6Al", "spin": "doublet", "⟨S²⟩_in_ωB97M-V": 0.751, "starts_relaxed": {"by the learned potential": 16, "by DFT, until clearly higher": 1}, "in_PBE0-D3(BJ)": {"bonds_to_the_centre": [{"ligand": "Me", "count": 2, "distances_Å": {"Al–C": 1.969}, "bond_order": 0.87, "relaxed_force_constant_N_per_m": 207, "ligand's_intrinsic_charge_e": -0.38}], "angles_degrees": {"C–Al–C": [118]}, "centre's_charge_e": {"intrinsic": 0.76, "Bader": 1.49}, "centre's_intrinsic_spin_population": 0.82, "dipole_moment_D": 0.43, "highest_filled_level_eV": -4.98, "orbital_gap_eV": 3.22, "zero_point_energy_kJ_per_mol": 182.5, "entropy_at_298_K_J_per_mol_K": 312, "strongest_harmonic_infrared_bands_[cm⁻¹,km/mol]": [[672, 60], [738, 74], [1185, 15], [3021, 20], [3096, 20]], "atoms_Å": "Al 0.000 0.000 0.000; C 1.318 0.238 1.444; H 0.907 0.658 2.362; H 1.767 -0.732 1.685; H 2.128 0.891 1.100; C 0.656 -0.666 -1.733; H 1.182 -1.616 -1.586; H -0.125 -0.820 -2.479; H 1.383 0.043 -2.143"}}, {"species": "hfac", "name": "the neutral radical of the hexafluoroacetylacetonato ligand", "formula": "C5HF6O2", "smiles": "[O]C(=CC(=O)C(F)(F)F)C(F)(F)F", "spin": "doublet", "⟨S²⟩_in_ωB97M-V": 0.775}], "run_times": ["search over shapes, conformers and spins, with the learned potential OrbMol-v2, 3 runs (9 to 23 atoms): 30 to 170 s each on 4 vCPUs (AMD EPYC).", "PBE0-D3(BJ) relaxations and vibrations, in the DFT code (23 atoms): 246 s on 16 vCPUs (AMD EPYC).", "single points in four functionals, with PBE0's charges and bond orders, in the DFT code (23 atoms): 119 s on 16 vCPUs (AMD EPYC).", "PBE0-D3(BJ) relaxations and vibrations, in the DFT code (9 atoms): 30 s on 4 vCPUs (AMD EPYC).", "single points in four functionals, with PBE0's charges and bond orders, in the DFT code (9 atoms): 47 s on 4 vCPUs (AMD EPYC).", "PBE0-D3(BJ) relaxations and vibrations, in the DFT code (14 atoms): 222 s on 8 vCPUs (AMD EPYC).", "single points in four functionals, with PBE0's charges and bond orders, in the DFT code (14 atoms): 73 s on 8 vCPUs (AMD EPYC).", "CCSD(T) in a triple-zeta basis, and MP2 in a quadruple-zeta one, in the DFT code, 2 runs (14 to 23 atoms): 41 to 47 s each on one H100.", "CCSD(T) in a triple-zeta basis, and MP2 in a quadruple-zeta one, in the DFT code (9 atoms): 18 s on 8 vCPUs (AMD EPYC).", "PBE0-D3(BJ) single points of the two unrelaxed fragments, in the DFT code (14 atoms): 27 s on 8 vCPUs (AMD EPYC)."]}